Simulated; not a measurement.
{"formula": "SrAl2O4", "space_group": "P6_122", "property": "spin–orbit splittings at the band edges", "method": {"name": "r²SCAN with spin–orbit coupling", "program": "dft", "known_error": "In our tests on 11 semiconductors with no atom heavier than tellurium, r²SCAN's split-off energies were typically 5% under the measured ones (in Carrier and Wei, arXiv:cond-mat/0403409), while its gaps are usually too narrow, and its spin splittings have had only one test against measurement (Sakano et al., arXiv:1205.3005)."}, "notes": ["The bands, and so the gap, were made self-consistent with spin–orbit coupling, with no atom moved.", "The remaining notes are on the crystal's structure and ground state.", "The gap in r²SCAN is typically 20 to 30% too narrow, by our tests."], "caution": "The crystal's structure or ground state is in some doubt; see the notes after the results.", "values": {"r²SCAN_gap_without_the_coupling_eV": 4.64, "r²SCAN_gap_with_the_coupling_eV": 4.64, "valence_top_at": "Γ", "conduction_bottom_at": "Γ", "valence_spin_splitting_meV": 0, "valence_spin_splitting_coefficient_α_eV_Å": "under 0.05", "conduction_spin_splitting_meV": 0, "conduction_spin_splitting_coefficient_α_eV_Å": "under 0.05"}, "measured": ["Measured on SrAl2O4 (P21): optical gap 6.5 eV (onset of fundamental absorption in VUV spectra)."], "structure": {"cell": {"a": 5.131, "c": 25.206}, "sites": [["Sr", "6b", -0.0018, -0.0036, 0.25], ["Al", "12c", 0.2931, 0.6427, 0.6487], ["O", "6a", 0.6616, 0, 0], ["O", "6b", 0.4201, 0.8402, 0.25], ["O", "12c", 0.0096, 0.3692, 0.1837]], "relaxed_in": "r²SCAN", "starting_structure": "a calculated one from the Alexandria database"}, "ground_state": {"method": "r²SCAN", "program": "dft", "energy_above_hull_meV_per_atom": 11, "magnetic_order": "none"}, "notes_on_the_results": {"notes": ["Without the coupling, neither edge is a threefold level that lies clear of the other bands, so no split-off energy is given.", "Spins at the valence edge: the band's two branches lie within 1 meV of each other. Near Γ they have no splitting that is linear in k, or one with a coefficient under 0.05 eV Å. The fit gives about 0.008, which is too small to be resolved here.", "Spins at the conduction edge: the band's two branches lie within 1 meV of each other. Near Γ they have no splitting that is linear in k, or one with a coefficient under 0.05 eV Å.", "The remaining notes are on the crystal's structure and ground state.", "The crystal lies 11 meV per atom above another structure of this formula, a measured one (COD 2002284) in space group P2_1."]}, "run_times": {"this_property": ["r²SCAN+SOC single point with band energies (42 atoms, 25 k-points, with a search for the band edges over many further k-points): 2.0 min on 16 vCPUs (AMD EPYC)."]}}